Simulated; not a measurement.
{"formula": "Mo8P5", "space_group": "Pm", "property": "Bader charges", "method": {"name": "r²SCAN, with Bader's analysis of the density", "program": "our DFT code", "known_error": "In our tests on over 100 crystals, our DFT code's and VASP's mean charges of an element differed by 0.01 e in the median, and by about 0.3 e at most, in perchlorates, where our DFT code's match a calculation with all the electrons."}, "notes": ["Sites are numbered by element in the order of the structure's list, and are given only where an element's atoms differ by 0.05 e or more.", "A Bader charge is not an oxidation state: in a salt it's usually smaller, and in an alloy it also counts how the atoms share the space.", "Our own script averages the atoms' charges, and gives any maximum of the density on a bond between two like atoms of a non-metal or metalloid to those atoms.", "Electrons between the atoms, as in an electride, count as an atom's unless the density has a maximum there."], "values": {"mean_charges_e": {"Mo": 0.63, "P": -1.0}, "charges_of_unlike_sites_e": {"Mo1": 0.65, "Mo2": 0.64, "Mo3": 0.66, "Mo4": 0.51, "Mo5": 0.65, "Mo6": 0.6, "Mo7": 0.59, "Mo8": 0.71, "P1": -0.98, "P2": -1.0, "P3": -1.02, "P4": -1.04, "P5": -0.97}, "mean_basin_volumes_Å3": {"Mo": 14.0, "P": 14.7}}, "structure": {"cell": {"a": 6.537, "b": 3.204, "c": 9.412, "beta": 109.51}, "sites": [["Mo", "1a", 0, 0, 0], ["Mo", "1a", 0.008, 0, 0.3215], ["Mo", "1a", 0.2142, 0, 0.7545], ["Mo", "1a", 0.4451, 0, 0.5316], ["Mo", "1a", 0.568, 0, 0.0589], ["Mo", "1b", 0.3394, 0.5, 0.2499], ["Mo", "1b", 0.6071, 0.5, 0.8029], ["Mo", "1b", 0.8177, 0.5, 0.5324], ["P", "1a", 0.6337, 0, 0.3262], ["P", "1a", 0.8337, 0, 0.733], ["P", "1b", 0.187, 0.5, 0.5397], ["P", "1b", 0.2727, 0.5, 0.9595], ["P", "1b", 0.8628, 0.5, 0.127]], "relaxed_in": "r²SCAN", "starting_structure": "a measured one from the Crystallography Open Database"}, "ground_state": {"method": "r²SCAN", "program": "our DFT code", "energy_above_hull_meV_per_atom": 31, "magnetic_order": "none"}, "run_times": {"this_property": ["Our DFT code, r²SCAN single point with Bader charges (13 atoms, 486 k-points): 28 s on 16 vCPUs (AMD EPYC)."]}}